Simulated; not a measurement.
{"series": "added X (7.9 per nm², or 1/2 for each (1×1) cell of the unreconstructed face), on Ru(0001), with a quarter layer of O in hcp hollows (2×2)", "what_changes": "the halogen X", "about": "These values are gathered from the members' own records, and the series may have further members that aren't given here. A pair of members is compared in the methods that have both. The methods disagree on it if two put it in opposite orders, each by more than any stated margin, and it's otherwise too close to tell if one is within that margin. Signs are counted likewise. A percentage is null where the mean size is within the margin. Agreement between methods doesn't show that they're right.", "quantities": [{"quantity": "the mean energy of 1/2 X₂(g) → X(surface), in eV", "methods_and_checks": ["r²SCAN+rVV10, on the lowest structures that a search on learned potentials and DFT's relaxations found. A mean or a change counts from the starting surface. RPBE and rev-vdW-DF2 are single points on the r²SCAN+rVV10 structures and lattice, and of those only rev-vdW-DF2 has dispersion. The cell keeps the untreated lattice, so a modified layer can be strained. Energies have no zero-point, thermal or spin–orbit terms, and none is a barrier. Against measurements, r²SCAN+rVV10 overbound atoms on metals by a mean 12% of their bonds (28% for halogens), where RPBE erred by 5%, and its shifts of levels were off by 38%. Both missed our marks."], "members": [{"member": "F", "note": "The added atoms lie on the surface, and break none of its back bonds.", "r²SCAN+rVV10": -3.14, "RPBE": -2.52, "rev-vdW-DF2": -2.9}, {"member": "Cl", "note": "The added atoms lie on the surface, and break none of its back bonds.", "r²SCAN+rVV10": -2.1, "RPBE": -1.25, "rev-vdW-DF2": -1.87}], "agreement": {"margin": 0.03, "all methods": {"on_each_member's_sign": {"agree": 2, "disagree": 0}, "on_each_pair's_order": {"agree": 1, "disagree": 0}}, "RPBE against r²SCAN+rVV10": {"on_each_member's_sign": {"agree": 2, "disagree": 0}, "on_each_pair's_order": {"agree": 1, "disagree": 0}, "mean_difference": 0.735, "mean_absolute_difference_as_percent_of_the_mean_size": 28.1, "mean_absolute_difference_in_changes_between_members_as_percent_of_their_mean_size": 22.1}, "rev-vdW-DF2 against r²SCAN+rVV10": {"on_each_member's_sign": {"agree": 2, "disagree": 0}, "on_each_pair's_order": {"agree": 1, "disagree": 0}, "mean_difference": 0.235, "mean_absolute_difference_as_percent_of_the_mean_size": 9.0, "mean_absolute_difference_in_changes_between_members_as_percent_of_their_mean_size": 1.0}}}, {"quantity": "the change of the work function, in eV", "methods_and_checks": ["r²SCAN+rVV10, on the lowest structures that a search on learned potentials and DFT's relaxations found. A mean or a change counts from the starting surface. RPBE and rev-vdW-DF2 are single points on the r²SCAN+rVV10 structures and lattice, and of those only rev-vdW-DF2 has dispersion. The cell keeps the untreated lattice, so a modified layer can be strained. Energies have no zero-point, thermal or spin–orbit terms, and none is a barrier. Against measurements, r²SCAN+rVV10 overbound atoms on metals by a mean 12% of their bonds (28% for halogens), where RPBE erred by 5%, and its shifts of levels were off by 38%. Both missed our marks."], "members": [{"member": "F", "r²SCAN+rVV10": 2.07, "RPBE": 1.91, "rev-vdW-DF2": 1.85}, {"member": "Cl", "r²SCAN+rVV10": 0.82, "RPBE": 0.76, "rev-vdW-DF2": 0.62}], "agreement": {"margin": 0.03, "all methods": {"on_each_member's_sign": {"agree": 2, "disagree": 0}, "on_each_pair's_order": {"agree": 1, "disagree": 0}}, "RPBE against r²SCAN+rVV10": {"on_each_member's_sign": {"agree": 2, "disagree": 0}, "on_each_pair's_order": {"agree": 1, "disagree": 0}, "mean_difference": -0.11, "mean_absolute_difference_as_percent_of_the_mean_size": 7.6, "mean_absolute_difference_in_changes_between_members_as_percent_of_their_mean_size": 8.0}, "rev-vdW-DF2 against r²SCAN+rVV10": {"on_each_member's_sign": {"agree": 2, "disagree": 0}, "on_each_pair's_order": {"agree": 1, "disagree": 0}, "mean_difference": -0.21, "mean_absolute_difference_as_percent_of_the_mean_size": 14.5, "mean_absolute_difference_in_changes_between_members_as_percent_of_their_mean_size": 1.6}}}, {"quantity": "the energy to take off RuX(g), in eV", "methods_and_checks": ["r²SCAN+rVV10. Each value is one local removal from the lowest structure that a search found, with ligands from within 5 Å. What stays behind was only relaxed, so a value is an upper bound, and can jump by several eV between members with the atom that was within reach and how well its hole heals. All the methods share those structures, so their agreement doesn't make such a jump a trend in etching. None has been checked against a measurement. RPBE and rev-vdW-DF2 are single points on the r²SCAN+rVV10 structures and lattice, and of those only rev-vdW-DF2 has dispersion. The cell keeps the untreated lattice, so a modified layer can be strained. Energies have no zero-point, thermal or spin–orbit terms, and none is a barrier."], "members": [{"member": "F", "note": "Bonds cut: 9 Ru–Ru. It had 1 of its 1 ligand already.", "r²SCAN+rVV10": 6.97, "RPBE": 5.52, "rev-vdW-DF2": 7.16}, {"member": "Cl", "note": "Bonds cut: 9 Ru–Ru. It had 1 of its 1 ligand already.", "r²SCAN+rVV10": 6.51, "RPBE": 4.8, "rev-vdW-DF2": 6.86}], "agreement": {"margin": 0.03, "all methods": {"on_each_member's_sign": {"agree": 2, "disagree": 0}, "on_each_pair's_order": {"agree": 1, "disagree": 0}}, "RPBE against r²SCAN+rVV10": {"on_each_member's_sign": {"agree": 2, "disagree": 0}, "on_each_pair's_order": {"agree": 1, "disagree": 0}, "mean_difference": -1.58, "mean_absolute_difference_as_percent_of_the_mean_size": 23.4, "mean_absolute_difference_in_changes_between_members_as_percent_of_their_mean_size": 56.5}, "rev-vdW-DF2 against r²SCAN+rVV10": {"on_each_member's_sign": {"agree": 2, "disagree": 0}, "on_each_pair's_order": {"agree": 1, "disagree": 0}, "mean_difference": 0.27, "mean_absolute_difference_as_percent_of_the_mean_size": 4.0, "mean_absolute_difference_in_changes_between_members_as_percent_of_their_mean_size": 34.8}}}, {"quantity": "the energy to take off RuO₂X₂(g), in eV", "methods_and_checks": ["r²SCAN+rVV10. Each value is one local removal from the lowest structure that a search found, with ligands from within 5 Å. What stays behind was only relaxed, so a value is an upper bound, and can jump by several eV between members with the atom that was within reach and how well its hole heals. All the methods share those structures, so their agreement doesn't make such a jump a trend in etching. None has been checked against a measurement. RPBE and rev-vdW-DF2 are single points on the r²SCAN+rVV10 structures and lattice, and of those only rev-vdW-DF2 has dispersion. The cell keeps the untreated lattice, so a modified layer can be strained. Energies have no zero-point, thermal or spin–orbit terms, and none is a barrier."], "members": [{"member": "F", "note": "Bonds cut: 6 Ru–O, 9 Ru–Ru and 3 Ru–F. It had 1 of its 4 ligands, and took 3 from other atoms.", "r²SCAN+rVV10": 8.29, "RPBE": 4.79, "rev-vdW-DF2": 7.29}, {"member": "Cl", "note": "Bonds cut: 9 Ru–Ru, 5 Ru–O and 3 Ru–Cl. It had 2 of its 4 ligands, and took 2 from other atoms.", "r²SCAN+rVV10": 6.73, "RPBE": 2.87, "rev-vdW-DF2": 6.05}], "agreement": {"margin": 0.03, "all methods": {"on_each_member's_sign": {"agree": 2, "disagree": 0}, "on_each_pair's_order": {"agree": 1, "disagree": 0}}, "RPBE against r²SCAN+rVV10": {"on_each_member's_sign": {"agree": 2, "disagree": 0}, "on_each_pair's_order": {"agree": 1, "disagree": 0}, "mean_difference": -3.68, "mean_absolute_difference_as_percent_of_the_mean_size": 49.0, "mean_absolute_difference_in_changes_between_members_as_percent_of_their_mean_size": 23.1}, "rev-vdW-DF2 against r²SCAN+rVV10": {"on_each_member's_sign": {"agree": 2, "disagree": 0}, "on_each_pair's_order": {"agree": 1, "disagree": 0}, "mean_difference": -0.84, "mean_absolute_difference_as_percent_of_the_mean_size": 11.2, "mean_absolute_difference_in_changes_between_members_as_percent_of_their_mean_size": 20.5}}}, {"quantity": "the energy to take off RuOX₄(g), in eV", "methods_and_checks": ["r²SCAN+rVV10. Each value is one local removal from the lowest structure that a search found, with ligands from within 5 Å. What stays behind was only relaxed, so a value is an upper bound, and can jump by several eV between members with the atom that was within reach and how well its hole heals. All the methods share those structures, so their agreement doesn't make such a jump a trend in etching. None has been checked against a measurement. RPBE and rev-vdW-DF2 are single points on the r²SCAN+rVV10 structures and lattice, and of those only rev-vdW-DF2 has dispersion. The cell keeps the untreated lattice, so a modified layer can be strained. Energies have no zero-point, thermal or spin–orbit terms, and none is a barrier."], "members": [{"member": "F", "note": "Bonds cut: 3 Ru–O, 9 Ru–F and 9 Ru–Ru. It had 1 of its 5 ligands, and took 4 from other atoms.", "r²SCAN+rVV10": 8.05, "RPBE": 4.65, "rev-vdW-DF2": 7.08}, {"member": "Cl", "note": "Bonds cut: 9 Ru–Ru, 5 Ru–Cl and 3 Ru–O. It had 1 of its 5 ligands, and took 4 from other atoms.", "r²SCAN+rVV10": 8.27, "RPBE": 3.97, "rev-vdW-DF2": 7.47}], "agreement": {"margin": 0.03, "all methods": {"on_each_member's_sign": {"agree": 2, "disagree": 0}, "on_each_pair's_order": {"agree": 0, "disagree": 1}}, "RPBE against r²SCAN+rVV10": {"on_each_member's_sign": {"agree": 2, "disagree": 0}, "on_each_pair's_order": {"agree": 0, "disagree": 1}, "mean_difference": -3.85, "mean_absolute_difference_as_percent_of_the_mean_size": 47.2, "mean_absolute_difference_in_changes_between_members_as_percent_of_their_mean_size": 409.1}, "rev-vdW-DF2 against r²SCAN+rVV10": {"on_each_member's_sign": {"agree": 2, "disagree": 0}, "on_each_pair's_order": {"agree": 1, "disagree": 0}, "mean_difference": -0.885, "mean_absolute_difference_as_percent_of_the_mean_size": 10.8, "mean_absolute_difference_in_changes_between_members_as_percent_of_their_mean_size": 77.3}}}]}